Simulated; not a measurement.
{"material": "amorphous LaAlO₃", "defect": "interstitial C", "method": "These results are calculated by density functional theory, in the hybrid HSE06 unless a key names another functional. The film is modelled by 6 periodic cells, with no surface, which were chosen from 8 for a low energy and a wide gap. First the learned potential PET-MAD-S 1.6 quenched them from the melt at about 60 K/ps, with springs to keep hot anions from pairing. r²SCAN then aged each by keeping whichever of over 100 local disturbances lowered it, and r²SCAN+rVV10 relaxed it to zero stress. Plain r²SCAN then relaxed its atoms once more. Each site is a random hollow of a cell. The film only relaxes about the defect, and isn't melted or annealed with it, so an impurity that was there during growth may be bonded otherwise. The search can move the defect by a bond or more, and to another place at each charge. Our plane-wave PAW DFT code relaxed each charge at fixed volume and spin, first in r²SCAN (500 eV) from distorted starts and from the neighbouring charges' structures, and then in HSE06 (450 eV) from the best of those, at the k-point (¼, ¼, ¼), with Γ too for the band edges. Spin–orbit coupling and zero-point motion are left out. Charged cells have Kumagai and Oba's correction, and vertical levels that of Gake et al., both in our own code, with the film's dielectric constants from perturbation theory in r²SCAN, at Γ in one to three of its cells. A carrier that is trapped away from the defect gets a point charge of its own, even in a neutral cell. With a distant carrier the correction is rough, and can be off by more than the error stated below.", "known_error": "In our tests, mostly on vacancies, H and main-group guests in oxides and nitrides, a site's thermodynamic level in HSE06 moved by 0.05 eV in VASP at the same structures (root mean square), by 0.2 in a cell four times as large, and by 0.2 with 60% more starts, which moved a mean of six sites by 0.1. Most hardly moved, and a few by 1 eV or more. Those starts moved HSE06's vertical levels by 0.4 eV, and formation energies in both HSE06 and r²SCAN by 0.2, apart from two sites in Si₃N₄. Where we compared them, HSE06's gaps of such cells lay from about 1.5 eV under measured ones (SiO₂ and AlN) to about 1 over (Nb₂O₅), so whether a level near an edge is in a real film's gap isn't settled.", "check_against_measurements": "In HSE06, eleven vertical levels in amorphous oxides were 0.9 eV from measured absorption, photoemission and detrapping energies (root mean square), which misses our bar of 0.6, though an absorption also has the attraction that these leave out. The error in a change was 1.2 eV, against 2.1 for predicting none. HSE06's thermodynamic levels in two silicate glasses failed against redox potentials in melts: under 80% of pairs were in order, and changes were worse than predicting none. A melt compensates each charge and these cells don't, and the errors follow the defect's charge, by about 1 eV for each unit.", "definitions": "A level is the Fermi level at which two relaxed charges are equal in energy, whatever barrier lies between them. A vertical level keeps the atoms of its first charge, and has no attraction between electron and hole. Each method's edges are its own highest filled and lowest empty levels of the same cell with nothing added. They can be tail states, and they and the film's own traps can lie on the miscoordinated atoms that a fast quench leaves. U is the level at which a charge gains an electron less that at which it loses one. It is given only at sites where every carrier is on or beside the defect, and the spin on the C changes in both steps with no bond between anions made or broken, so its mean needn't be the difference of the mean levels. A carrier counts as spread if under about half of it lies in a sphere of 15 atoms' volume. So small a cell can't hold a shallow, hydrogen-like state. A state with no unpaired electron is spin-restricted. Each method has its own state of each charge, which is the lowest that it found, except that one with a spread carrier has to be 0.7 eV lower to count, and one with a carrier trapped elsewhere 0.5 eV. Charges that weren't tried can be lower, as the film itself can trap further carriers. A bond is any contact within 0.45 Å of the covalent radii's sum that no third atom bridges at over 80°. But two cations, or two anions, that have two N or O neighbours in common count as bonded only if they share a filled orbital near the gap. Formation energies have the Fermi level at the method's own valence edge, and exchange atoms with graphite. They leave out what the glass itself gained, where undoing the defect shows a gain. If the C held all the change, its formal valence would be the charge.", "charges_tried": ["+4", "+3", "+2", "+1", "0", "−1", "−2", "−3", "−4"], "sites": 6, "levels": [{"charges": "+4/+3", "above_valence_edge_in_hse06_ev": {"mean": 3.32, "standard_deviation": 0.3, "sites": 6}, "below_conduction_edge_in_hse06_ev": {"mean": 1.95, "standard_deviation": 0.31, "sites": 6}, "above_valence_edge_by_site_in_hse06_ev": [2.94, 3.25, 3.16, 3.49, 3.8, 3.24], "above_valence_edge_in_r2scan_ev": {"mean": 2.4, "standard_deviation": 0.25, "sites": 6}}, {"charges": "+3/+2", "above_valence_edge_in_hse06_ev": {"mean": 1.83, "standard_deviation": 0.43, "sites": 6}, "below_conduction_edge_in_hse06_ev": {"mean": 3.44, "standard_deviation": 0.41, "sites": 6}, "above_valence_edge_by_site_in_hse06_ev": [1.64, 1.63, 1.63, 2.42, 2.31, 1.35], "above_valence_edge_in_r2scan_ev": {"mean": 1.03, "standard_deviation": 0.38, "sites": 6}}, {"charges": "+2/+1", "above_valence_edge_in_hse06_ev": {"mean": 3.58, "standard_deviation": 0.32, "sites": 6}, "below_conduction_edge_in_hse06_ev": {"mean": 1.69, "standard_deviation": 0.31, "sites": 6}, "above_valence_edge_by_site_in_hse06_ev": [3.63, 3.73, 4.08, 3.26, 3.55, 3.22], "above_valence_edge_in_r2scan_ev": {"mean": 2.71, "standard_deviation": 0.29, "sites": 6}}, {"charges": "+1/0", "above_valence_edge_in_hse06_ev": {"mean": 3.66, "standard_deviation": 0.32, "sites": 6}, "below_conduction_edge_in_hse06_ev": {"mean": 1.61, "standard_deviation": 0.3, "sites": 6}, "above_valence_edge_by_site_in_hse06_ev": [3.21, 4.14, 3.7, 3.66, 3.81, 3.43], "above_valence_edge_in_r2scan_ev": {"mean": 2.84, "standard_deviation": 0.23, "sites": 6}, "notes_on_hse06": ["At 4 of the 6 sites neither charge is the lowest anywhere in the gap."]}, {"charges": "0/−1", "above_valence_edge_in_hse06_ev": {"mean": 3.48, "standard_deviation": 0.26, "sites": 6}, "below_conduction_edge_in_hse06_ev": {"mean": 1.79, "standard_deviation": 0.2, "sites": 6}, "above_valence_edge_by_site_in_hse06_ev": [3.24, 3.46, 3.64, 3.89, 3.17, 3.47], "above_valence_edge_in_r2scan_ev": {"mean": 2.63, "standard_deviation": 0.25, "sites": 6}, "notes_on_hse06": ["At 1 of the 6 sites neither charge is the lowest anywhere in the gap."]}, {"charges": "−1/−2", "above_valence_edge_in_hse06_ev": {"mean": 4.04, "standard_deviation": 0.15, "sites": 6}, "below_conduction_edge_in_hse06_ev": {"mean": 1.23, "standard_deviation": 0.14, "sites": 6}, "above_valence_edge_by_site_in_hse06_ev": [4.13, 3.98, 3.91, 4.24, 3.86, 4.1], "above_valence_edge_in_r2scan_ev": {"mean": 3.15, "standard_deviation": 0.15, "sites": 6}, "notes_on_hse06": ["At 1 of the 6 sites neither charge is the lowest anywhere in the gap."]}, {"charges": "−2/−3", "above_valence_edge_in_hse06_ev": {"mean": 4.01, "standard_deviation": 0.4, "sites": 6}, "below_conduction_edge_in_hse06_ev": {"mean": 1.26, "standard_deviation": 0.42, "sites": 6}, "above_valence_edge_by_site_in_hse06_ev": [3.74, 3.47, 4.18, 3.96, 4.06, 4.64], "above_valence_edge_in_r2scan_ev": {"mean": 3.12, "standard_deviation": 0.47, "sites": 6}, "notes_on_hse06": ["At 2 of the 6 sites neither charge is the lowest anywhere in the gap."]}, {"charges": "−3/−4", "above_valence_edge_in_hse06_ev": {"mean": 3.81, "standard_deviation": 0.33, "sites": 6}, "below_conduction_edge_in_hse06_ev": {"mean": 1.45, "standard_deviation": 0.34, "sites": 6}, "above_valence_edge_by_site_in_hse06_ev": [4.01, 3.41, 3.51, 4.25, 3.66, 4.03], "above_valence_edge_in_r2scan_ev": {"mean": 3.07, "standard_deviation": 0.3, "sites": 6}}, {"charges": "+4/+2", "above_valence_edge_in_hse06_ev": {"mean": 2.57, "standard_deviation": 0.34, "sites": 6}, "below_conduction_edge_in_hse06_ev": {"mean": 2.69, "standard_deviation": 0.34, "sites": 6}, "above_valence_edge_by_site_in_hse06_ev": [2.29, 2.44, 2.4, 2.96, 3.05, 2.3], "above_valence_edge_in_r2scan_ev": {"mean": 1.72, "standard_deviation": 0.29, "sites": 6}}, {"charges": "+2/0", "above_valence_edge_in_hse06_ev": {"mean": 3.62, "standard_deviation": 0.26, "sites": 6}, "below_conduction_edge_in_hse06_ev": {"mean": 1.65, "standard_deviation": 0.24, "sites": 6}, "above_valence_edge_by_site_in_hse06_ev": [3.42, 3.94, 3.89, 3.46, 3.68, 3.33], "above_valence_edge_in_r2scan_ev": {"mean": 2.78, "standard_deviation": 0.2, "sites": 6}}, {"charges": "+1/−1", "above_valence_edge_in_hse06_ev": {"mean": 3.57, "standard_deviation": 0.22, "sites": 6}, "below_conduction_edge_in_hse06_ev": {"mean": 1.7, "standard_deviation": 0.17, "sites": 6}, "above_valence_edge_by_site_in_hse06_ev": [3.22, 3.8, 3.67, 3.78, 3.49, 3.45], "above_valence_edge_in_r2scan_ev": {"mean": 2.74, "standard_deviation": 0.19, "sites": 6}, "notes_on_hse06": ["At 1 of the 6 sites neither charge is the lowest anywhere in the gap."]}, {"charges": "−1/−3", "above_valence_edge_in_hse06_ev": {"mean": 4.02, "standard_deviation": 0.21, "sites": 6}, "below_conduction_edge_in_hse06_ev": {"mean": 1.25, "standard_deviation": 0.24, "sites": 6}, "above_valence_edge_by_site_in_hse06_ev": [3.93, 3.72, 4.04, 4.1, 3.96, 4.37], "above_valence_edge_in_r2scan_ev": {"mean": 3.14, "standard_deviation": 0.25, "sites": 6}, "notes_on_hse06": ["At 1 of the 6 sites neither charge is the lowest anywhere in the gap."]}, {"charges": "−2/−4", "above_valence_edge_in_hse06_ev": {"mean": 3.91, "standard_deviation": 0.3, "sites": 6}, "below_conduction_edge_in_hse06_ev": {"mean": 1.36, "standard_deviation": 0.32, "sites": 6}, "above_valence_edge_by_site_in_hse06_ev": [3.87, 3.44, 3.85, 4.11, 3.86, 4.33], "above_valence_edge_in_r2scan_ev": {"mean": 3.1, "standard_deviation": 0.31, "sites": 6}}, {"charges": "+2/−1", "above_valence_edge_in_hse06_ev": {"mean": 3.57, "standard_deviation": 0.19, "sites": 6}, "below_conduction_edge_in_hse06_ev": {"mean": 1.7, "standard_deviation": 0.15, "sites": 6}, "above_valence_edge_by_site_in_hse06_ev": [3.36, 3.78, 3.81, 3.61, 3.51, 3.38], "above_valence_edge_in_r2scan_ev": {"mean": 2.73, "standard_deviation": 0.17, "sites": 6}}, {"charges": "−1/−4", "above_valence_edge_in_hse06_ev": {"mean": 3.95, "standard_deviation": 0.23, "sites": 6}, "below_conduction_edge_in_hse06_ev": {"mean": 1.32, "standard_deviation": 0.24, "sites": 6}, "above_valence_edge_by_site_in_hse06_ev": [3.96, 3.62, 3.87, 4.15, 3.86, 4.26], "above_valence_edge_in_r2scan_ev": {"mean": 3.12, "standard_deviation": 0.22, "sites": 6}}, {"charges": "+2/−4", "above_valence_edge_in_hse06_ev": {"mean": 3.76, "standard_deviation": 0.09, "sites": 6}, "below_conduction_edge_in_hse06_ev": {"mean": 1.51, "standard_deviation": 0.07, "sites": 6}, "above_valence_edge_by_site_in_hse06_ev": [3.66, 3.7, 3.84, 3.88, 3.68, 3.82], "above_valence_edge_in_r2scan_ev": {"mean": 2.92, "standard_deviation": 0.09, "sites": 6}}], "vertical_levels": [{"from_charge": "+3", "to_charge": "+4", "above_valence_edge_in_hse06_ev": {"mean": 0.79, "standard_deviation": 0.41, "sites": 6}, "below_conduction_edge_in_hse06_ev": {"mean": 4.48, "standard_deviation": 0.4, "sites": 6}, "above_valence_edge_by_site_in_hse06_ev": [0.28, 1.13, 0.9, 0.86, 1.27, 0.31]}, {"from_charge": "+3", "to_charge": "+2", "above_valence_edge_in_hse06_ev": {"mean": 4.73, "standard_deviation": 0.22, "sites": 5}, "below_conduction_edge_in_hse06_ev": {"mean": 0.53, "standard_deviation": 0.26, "sites": 5}, "above_valence_edge_by_site_in_hse06_ev": [4.99, null, 4.55, 4.71, 4.92, 4.5], "notes_on_hse06": ["At 1 of the 6 sites there is no value, as a carrier lay away from the defect, the orbital nearest the gap wasn't the defect's, the changed state wasn't found on it, or a calculation failed. The mean leaves such sites out."]}, {"from_charge": "+2", "to_charge": "+3", "above_valence_edge_in_hse06_ev": {"mean": -0.61, "standard_deviation": 0.1, "sites": 3}, "below_conduction_edge_in_hse06_ev": {"mean": 5.88, "standard_deviation": 0.12, "sites": 3}, "above_valence_edge_by_site_in_hse06_ev": [null, -0.72, -0.53, null, -0.58, null], "notes_on_hse06": ["At 3 of the 6 sites there is no value, as a carrier lay away from the defect, the orbital nearest the gap wasn't the defect's, the changed state wasn't found on it, or a calculation failed. The mean leaves such sites out.", "At 3 of the 6 sites it lies within the valence band."]}, {"from_charge": "+2", "to_charge": "+1", "above_valence_edge_in_hse06_ev": {"mean": 4.93, "standard_deviation": 0.21, "sites": 6}, "below_conduction_edge_in_hse06_ev": {"mean": 0.33, "standard_deviation": 0.2, "sites": 6}, "above_valence_edge_by_site_in_hse06_ev": [5.04, 5.06, 5.24, 4.79, 4.82, 4.66]}, {"from_charge": "+1", "to_charge": "+2", "above_valence_edge_in_hse06_ev": {"mean": 2.05, "standard_deviation": 0.44, "sites": 6}, "below_conduction_edge_in_hse06_ev": {"mean": 3.22, "standard_deviation": 0.42, "sites": 6}, "above_valence_edge_by_site_in_hse06_ev": [2.11, 2.24, 2.67, 1.78, 2.11, 1.37]}, {"from_charge": "+1", "to_charge": "0", "above_valence_edge_in_hse06_ev": {"mean": 5.11, "standard_deviation": 0.34, "sites": 5}, "below_conduction_edge_in_hse06_ev": {"mean": 0.17, "standard_deviation": 0.32, "sites": 5}, "above_valence_edge_by_site_in_hse06_ev": [null, 5.32, 5.46, 4.94, 5.23, 4.61], "notes_on_hse06": ["At 1 of the 6 sites there is no value, as a carrier lay away from the defect, the orbital nearest the gap wasn't the defect's, the changed state wasn't found on it, or a calculation failed. The mean leaves such sites out.", "At 3 of the 6 sites it lies within the conduction band."]}, {"from_charge": "0", "to_charge": "+1", "above_valence_edge_in_hse06_ev": {"mean": 1.9, "standard_deviation": 0.7, "sites": 6}, "below_conduction_edge_in_hse06_ev": {"mean": 3.37, "standard_deviation": 0.69, "sites": 6}, "above_valence_edge_by_site_in_hse06_ev": [0.75, 2.85, 1.59, 2.0, 1.98, 2.21]}, {"from_charge": "0", "to_charge": "−1", "above_valence_edge_in_hse06_ev": {"mean": 4.89, "standard_deviation": 0.23, "sites": 4}, "below_conduction_edge_in_hse06_ev": {"mean": 0.38, "standard_deviation": 0.17, "sites": 4}, "above_valence_edge_by_site_in_hse06_ev": [4.71, null, 4.84, 5.23, 4.79, null], "notes_on_hse06": ["At 2 of the 6 sites there is no value, as a carrier lay away from the defect, the orbital nearest the gap wasn't the defect's, the changed state wasn't found on it, or a calculation failed. The mean leaves such sites out."]}, {"from_charge": "−1", "to_charge": "0", "above_valence_edge_in_hse06_ev": {"mean": 2.07, "standard_deviation": 0.41, "sites": 6}, "below_conduction_edge_in_hse06_ev": {"mean": 3.2, "standard_deviation": 0.35, "sites": 6}, "above_valence_edge_by_site_in_hse06_ev": [1.73, 1.79, 2.43, 2.63, 1.65, 2.17]}, {"from_charge": "−1", "to_charge": "−2", "above_valence_edge_in_hse06_ev": {"mean": 5.32, "standard_deviation": 0.25, "sites": 6}, "below_conduction_edge_in_hse06_ev": {"mean": -0.05, "standard_deviation": 0.22, "sites": 6}, "above_valence_edge_by_site_in_hse06_ev": [5.39, 5.04, 5.27, 5.76, 5.24, 5.2], "notes_on_hse06": ["At 3 of the 6 sites it lies within the conduction band."]}, {"from_charge": "−2", "to_charge": "−1", "above_valence_edge_in_hse06_ev": {"mean": 2.4, "standard_deviation": 0.29, "sites": 6}, "below_conduction_edge_in_hse06_ev": {"mean": 2.87, "standard_deviation": 0.27, "sites": 6}, "above_valence_edge_by_site_in_hse06_ev": [2.26, 2.83, 2.06, 2.69, 2.33, 2.23]}, {"from_charge": "−3", "to_charge": "−2", "above_valence_edge_in_hse06_ev": {"mean": 1.82, "standard_deviation": 0.51, "sites": 6}, "below_conduction_edge_in_hse06_ev": {"mean": 3.44, "standard_deviation": 0.49, "sites": 6}, "above_valence_edge_by_site_in_hse06_ev": [2.28, 1.34, 1.53, 2.48, 1.29, 2.02]}, {"from_charge": "−3", "to_charge": "−4", "above_valence_edge_in_hse06_ev": {"mean": 4.88, "standard_deviation": 0.27, "sites": 6}, "below_conduction_edge_in_hse06_ev": {"mean": 0.39, "standard_deviation": 0.28, "sites": 6}, "above_valence_edge_by_site_in_hse06_ev": [4.95, 4.93, 4.38, 5.22, 4.92, 4.85]}, {"from_charge": "−4", "to_charge": "−3", "above_valence_edge_in_hse06_ev": {"mean": 2.74, "standard_deviation": 0.52, "sites": 6}, "below_conduction_edge_in_hse06_ev": {"mean": 2.53, "standard_deviation": 0.52, "sites": 6}, "above_valence_edge_by_site_in_hse06_ev": [2.99, 1.82, 2.57, 3.29, 2.72, 3.02]}], "u_by_charge_in_hse06_ev": {"+3": {"mean": -1.49, "standard_deviation": 0.28, "sites": 6}, "+2": {"mean": 1.75, "standard_deviation": 0.6, "sites": 6}, "+1": {"mean": 0.08, "standard_deviation": 0.38, "sites": 6}, "0": {"mean": -0.18, "standard_deviation": 0.39, "sites": 6}, "−1": {"mean": 0.56, "standard_deviation": 0.23, "sites": 6}, "−2": {"mean": -0.03, "standard_deviation": 0.42, "sites": 6}, "−3": {"mean": -0.19, "standard_deviation": 0.43, "sites": 6}}, "states_in_hse06": [{"charge": "+4", "sites_where_it_is_the_lowest_of_the_charges_tried_somewhere_in_the_gap": 6, "sites_by_unpaired_electrons": {"0": 6}, "bonds_of_the_added_C": {"O": {"mean_number": 3.0, "mean_length_angstrom": 1.28}}, "formation_energy_in_r2scan_ev": {"mean": -4.61, "standard_deviation": 0.86, "sites": 6}}, {"charge": "+3", "sites_by_where_its_carriers_lie": {"on or beside the defect": 6}, "sites_where_it_is_the_lowest_of_the_charges_tried_somewhere_in_the_gap": 0, "sites_by_unpaired_electrons": {"1": 6}, "sites_by_element_with_most_spin": {"C": 6}, "spin_on_the_added_C_where_the_state_has_unpaired_electrons": {"mean": 0.55, "standard_deviation": 0.06, "sites": 6}, "bonds_of_the_added_C": {"O": {"mean_number": 3.0, "mean_length_angstrom": 1.36}, "La": {"mean_number": 0.7, "mean_length_angstrom": 2.8}}, "formation_energy_in_r2scan_ev": {"mean": -2.21, "standard_deviation": 0.65, "sites": 6}}, {"charge": "+2", "sites_by_where_its_carriers_lie": {"on or beside the defect": 6}, "sites_where_it_is_the_lowest_of_the_charges_tried_somewhere_in_the_gap": 6, "sites_by_unpaired_electrons": {"0": 6}, "bonds_of_the_added_C": {"O": {"mean_number": 2.0, "mean_length_angstrom": 1.29}, "Al": {"mean_number": 0.5, "mean_length_angstrom": 2.04}, "La": {"mean_number": 0.3, "mean_length_angstrom": 2.59}}, "formation_energy_in_r2scan_ev": {"mean": -1.18, "standard_deviation": 0.55, "sites": 6}}, {"charge": "+1", "sites_by_where_its_carriers_lie": {"on or beside the defect": 6}, "sites_where_it_is_the_lowest_of_the_charges_tried_somewhere_in_the_gap": 2, "sites_by_unpaired_electrons": {"1": 6}, "sites_by_element_with_most_spin": {"C": 6}, "spin_on_the_added_C_where_the_state_has_unpaired_electrons": {"mean": 0.53, "standard_deviation": 0.03, "sites": 6}, "bonds_of_the_added_C": {"O": {"mean_number": 2.0, "mean_length_angstrom": 1.37}, "La": {"mean_number": 1.0, "mean_length_angstrom": 2.58}, "Al": {"mean_number": 0.5, "mean_length_angstrom": 1.99}}, "formation_energy_in_r2scan_ev": {"mean": 1.53, "standard_deviation": 0.51, "sites": 6}}, {"charge": "0", "sites_by_where_its_carriers_lie": {"on or beside the defect": 6}, "sites_where_it_is_the_lowest_of_the_charges_tried_somewhere_in_the_gap": 2, "sites_by_unpaired_electrons": {"0": 5, "2": 1}, "sites_by_element_with_most_spin": {"C": 1}, "spin_on_the_added_C_where_the_state_has_unpaired_electrons": {"mean": 1.15, "sites": 1}, "bonds_of_the_added_C": {"La": {"mean_number": 1.7, "mean_length_angstrom": 2.61}, "O": {"mean_number": 1.3, "mean_length_angstrom": 1.36}, "Al": {"mean_number": 0.7, "mean_length_angstrom": 2.01}}, "formation_energy_in_r2scan_ev": {"mean": 4.37, "standard_deviation": 0.45, "sites": 6}}, {"charge": "−1", "sites_by_where_its_carriers_lie": {"on or beside the defect": 6}, "sites_where_it_is_the_lowest_of_the_charges_tried_somewhere_in_the_gap": 5, "sites_by_unpaired_electrons": {"1": 6}, "sites_by_element_with_most_spin": {"C": 6}, "spin_on_the_added_C_where_the_state_has_unpaired_electrons": {"mean": 0.6, "standard_deviation": 0.01, "sites": 6}, "bonds_of_the_added_C": {"La": {"mean_number": 1.8, "mean_length_angstrom": 2.61}, "O": {"mean_number": 1.0, "mean_length_angstrom": 1.36}, "Al": {"mean_number": 1.0, "mean_length_angstrom": 1.98}}, "formation_energy_in_r2scan_ev": {"mean": 7.01, "standard_deviation": 0.44, "sites": 6}}, {"charge": "−2", "sites_by_where_its_carriers_lie": {"on or beside the defect": 6}, "sites_where_it_is_the_lowest_of_the_charges_tried_somewhere_in_the_gap": 2, "sites_by_unpaired_electrons": {"0": 6}, "bonds_of_the_added_C": {"La": {"mean_number": 2.2, "mean_length_angstrom": 2.51}, "Al": {"mean_number": 1.3, "mean_length_angstrom": 1.96}, "O": {"mean_number": 1.0, "mean_length_angstrom": 1.54}}, "formation_energy_in_r2scan_ev": {"mean": 10.16, "standard_deviation": 0.43, "sites": 6}}, {"charge": "−3", "sites_by_where_its_carriers_lie": {"on or beside the defect": 6}, "sites_where_it_is_the_lowest_of_the_charges_tried_somewhere_in_the_gap": 2, "sites_by_unpaired_electrons": {"1": 6}, "sites_by_element_with_most_spin": {"C": 6}, "spin_on_the_added_C_where_the_state_has_unpaired_electrons": {"mean": 0.76, "standard_deviation": 0.02, "sites": 6}, "bonds_of_the_added_C": {"La": {"mean_number": 2.3, "mean_length_angstrom": 2.65}, "Al": {"mean_number": 1.7, "mean_length_angstrom": 1.97}}, "formation_energy_in_r2scan_ev": {"mean": 13.28, "standard_deviation": 0.42, "sites": 6}}, {"charge": "−4", "sites_by_where_its_carriers_lie": {"on or beside the defect": 6}, "sites_where_it_is_the_lowest_of_the_charges_tried_somewhere_in_the_gap": 6, "sites_by_unpaired_electrons": {"0": 6}, "bonds_of_the_added_C": {"La": {"mean_number": 2.7, "mean_length_angstrom": 2.62}, "Al": {"mean_number": 1.8, "mean_length_angstrom": 1.97}}, "formation_energy_in_r2scan_ev": {"mean": 16.35, "standard_deviation": 0.65, "sites": 6}}], "film": {"cells": 6, "atoms_in_a_cell": {"Al": 21, "La": 21, "O": 63}, "atoms_of_all_its_cells_by_number_of_bonds_in_r2scan": {"Al": {"4": 109, "5": 17}, "La": {"5": 3, "6": 33, "7": 62, "8": 23, "9": 5}, "O": {"3": 127, "4": 239, "5": 12}}, "density_in_r2scan_rvv10_g_per_cm3": 4.96, "static_dielectric_constant_in_r2scan": 16.1, "electronic_dielectric_constant_in_r2scan": 3.51, "gap_in_hse06_ev": 5.27, "gap_in_r2scan_ev": 4.18, "cells_found_to_trap_one_hole_stably_with_nothing_added_in_hse06": "6 of 6", "level_of_that_hole_above_valence_edge_in_hse06_ev": {"mean": 0.91, "standard_deviation": 0.12, "sites": 6}, "cells_found_to_trap_one_electron_stably_with_nothing_added_in_hse06": "6 of 6", "level_of_that_electron_above_valence_edge_in_hse06_ev": {"mean": 4.81, "standard_deviation": 0.15, "sites": 6}}, "run_times": ["a batch of r²SCAN relaxations in our DFT code, 404 runs (105 to 106 atoms): 17 to 1,950 s each on 16 vCPUs (AMD EPYC, Intel Xeon).", "a batch of r²SCAN single points in our DFT code, 6 runs (105 atoms): 11 to 14 s each on 16 vCPUs (AMD EPYC).", "a batch of HSE06 relaxations in our DFT code, 83 runs (105 to 106 atoms): 86 to 1,373 s each on 16 vCPUs (AMD EPYC, Intel Xeon).", "a batch of HSE06 single points in our DFT code, 12 runs (105 to 106 atoms): 31 to 3,022 s each on 16 vCPUs (AMD EPYC)."]}